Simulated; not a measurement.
{"formula": "Zr5SiSb3", "space_group": "P6_3/mcm", "property": "dilute substitutional solute", "of": {"solute": "As"}, "method": {"name": "r²SCAN supercell, relaxed in a fixed cell and corrected for its strain", "program": "dft", "known_error": "In pure non-magnetic metals, plain r²SCAN missed 22 measured heats of solution by 0.13 eV on average and up to 0.5, 32 changes of volume by 0.6 Å³ and up to 3.8, with transition metals' the worst, and 18 bindings with a vacancy by 0.07 eV and up to 0.2, and all three heats at saturation were 0.3 to 0.7 eV too high; no compound was checked."}, "notes": ["One atom of As took the place of one of Si or Sb or Zr in a supercell of 54 atoms that repeats every 10.4 Å, and the atoms were relaxed in the fixed cell. Each of four unlike sites was calculated.", "An element's sites are numbered in the order in which the structure lists them.", "The values leave out spin–orbit coupling."], "caution": "Some of these results are doubtful; see the notes after them.", "structure": {"cell": {"a": 8.642, "c": 5.837}, "sites": [["Zr", "4d", "1/3", "2/3", 0], ["Zr", "6g", 0.26, 0, 0.25], ["Si", "2b", 0, 0, 0], ["Sb", "6g", 0.6047, 0, 0.25]], "relaxed_in": "r²SCAN", "starting_structure": "a calculated one from the Materials Project"}, "values": {"replaces": "Si", "heat_of_solution_from_its_element_eV": -2.02, "chemical_potential_of_the_replaced_atom_for_that_heat_from_its_element_eV": -1.56, "heat_of_solution_at_saturation_eV": 0.16, "change_of_volume_Å3_per_solute_atom": 2.9}, "ground_state": {"method": "r²SCAN", "program": "dft", "energy_above_hull_meV_per_atom": 0, "magnetic_order": "none"}, "notes_on_the_results": {"notes": ["Its heat of solution on Si is −2.02 eV, counted from black As (space group Cmce, not its usual form), so dissolving it gives off heat. That is for the growth of the host that favours the solute most, with a chemical potential, counted from the element at 0 K, of −1.56 eV for Si, in equilibrium with solid Zr₁₀Sb₇ from our own calculations and solid Zr₅SiSb₂ (structure by analogy). The heat would be −1.45 eV on Sb, 1.14 eV on Zr1 and 2.25 eV on Zr2, in the growth that favours each. So those differences needn't be site preferences. The As prefers the site of Si to that of Sb by 0.57 eV where the host is grown poorest in Si or Sb, and the site of Si to that of Sb by 0.48 eV where it is poorest in Zr. At saturation the heat on Si is 0.16 eV, with chemical potentials, counted from the elements at 0 K, of −2.18 eV for As and −1.56 eV for Si, in equilibrium with solid Zr₁₀Sb₇ from our own calculations, solid Zr₂SbAs (structure by analogy) and solid Zr₅SiSb₂ (structure by analogy). That heat depends on how stable solid Zr₁₀Sb₇, solid Zr₂SbAs and solid Zr₅SiSb₂ really are, for which only a predicted structure was used. The higher the heat at saturation, the less dissolves.", "With the As on Si, relaxing moves the nearest atoms: 6 Zr by 0.02 Å outwards; 2 Si by 0.14 Å outwards. The As stays on the site, and as nearest neighbours has 6 Zr at 2.70 Å and 2 Si at 3.06 Å. By the cell's stress and the host's bulk modulus, each atom of As would swell the crystal by 2.9 Å³, or 14% of a mean atom's volume. This state has no moments, and no run started with one on the solute.", "On Sb the As would change the volume by −6.9 Å³, and has 9 Zr at 2.88 to 3.13 Å and 2 Sb at 3.44 Å. On Zr1 it would change the volume by +4.7 Å³, ends 0.79 Å off the site, and has 4 Zr at 2.76 to 2.86 Å and 4 Sb at 2.79 to 3.12 Å. On Zr2 it would change the volume by +3.7 Å³, ends 0.73 Å off the site, and has 3 Sb at 2.61 to 3.07 Å, 2 Si at 3.02 to 3.08 Å and 4 Zr at 3.08 to 3.12 Å.", "No site between the atoms was calculated. Each cell was relaxed again after the As had been pushed 0.3 Å off its place, so that no symmetry could hold it. That lowered the cell's energy by 0.29 eV for the lone As on Zr1, and the results above are for that form. A lower form may still have been missed. Zero-point motion and the entropy of vibrations are left out."]}, "run_times": {"this_property": ["Choice of a supercell: 2 s on 16 vCPUs (AMD EPYC).", "r²SCAN single point, 13 runs: from 17 s (18 atoms, 384 k-points) to 3.5 min (54 atoms, 128 k-points) on 16 vCPUs (AMD EPYC), summing to 18 min.", "r²SCAN relaxation in a fixed cell, 13 runs (54 atoms, 3×3×3 k-mesh): from 22 s (5 steps) to 2.5 min (8 steps) on 16 vCPUs (AMD EPYC), summing to 17 min.", "Together these used 9.4 vCPU-hours.", "Its runs, timed or not, include those on the perfect crystal, but not any shared ones behind its elements' energies and its competing phases."]}}